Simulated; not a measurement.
{"series": "Pd in conducting nitrides, on a non-metal's site", "what_changes": "the host", "about": "These values are gathered from the members' own records, and the series may have further members that aren't given here. A pair of members is compared in the methods that have both. The methods disagree on it if two put it in opposite orders, each by more than any stated margin, and it's otherwise too close to tell if one is within that margin. Signs are counted likewise. A percentage is null where the mean size is within the margin. Agreement between methods doesn't show that they're right.", "quantities": [{"quantity": "the solution energy from the guest's element, with the replaced atom going to its own pure element, in eV", "methods_and_checks": ["Calculated in the DFT code at 0 K, at r²SCAN's structures, which began from a learned potential's search. The other methods are single points. These solution energies haven't been checked against measurements."], "members": [{"member": "TiN (N site)", "r²SCAN": 7.04, "PBEsol": 6.85, "RPBE": 5.99, "optB86b-vdW": 6.78}, {"member": "Ti₂AlN (N site)", "r²SCAN": 8.1, "PBEsol": 8.01, "RPBE": 7.0, "optB86b-vdW": 7.93}, {"member": "Ti₂N (N site)", "r²SCAN": 7.31, "PBEsol": 7.4, "RPBE": 6.43, "optB86b-vdW": 7.22}, {"member": "ordered TiAlN₂ (N site)", "r²SCAN": 8.56, "PBEsol": 8.09, "RPBE": 7.24, "optB86b-vdW": 8.1}, {"member": "ordered Ti₂CN (C site)", "r²SCAN": 4.93, "PBEsol": 4.61, "RPBE": 4.54, "optB86b-vdW": 4.62}, {"member": "ordered Ti₂CN (N site)", "r²SCAN": 6.58, "PBEsol": 6.56, "RPBE": 5.64, "optB86b-vdW": 6.47}, {"member": "V₂N (N site)", "r²SCAN": 6.98, "PBEsol": 7.2, "RPBE": 6.16, "optB86b-vdW": 6.97}, {"member": "hexagonal VN (N site)", "r²SCAN": 9.91, "PBEsol": 10.0, "RPBE": 8.83, "optB86b-vdW": 9.75}, {"member": "ZrN (N site)", "r²SCAN": 6.1, "PBEsol": 6.07, "RPBE": 5.26, "optB86b-vdW": 6.03}, {"member": "Nb₂N (N site)", "r²SCAN": 7.19, "PBEsol": 7.46, "RPBE": 6.46, "optB86b-vdW": 7.29}, {"member": "Nb₄N₃ (N site)", "r²SCAN": 6.84, "PBEsol": 6.94, "RPBE": 6.01, "optB86b-vdW": 6.77}, {"member": "hexagonal NbN (N site)", "r²SCAN": 9.33, "PBEsol": 9.29, "RPBE": 8.34, "optB86b-vdW": 9.17}, {"member": "orthorhombic MoN (N site)", "note": "Its own record lists a doubt.", "r²SCAN": 6.14, "PBEsol": 5.9, "RPBE": 5.11, "optB86b-vdW": 5.84}, {"member": "tetragonal Mo₂N (N site)", "note": "Its own record lists a doubt.", "r²SCAN": 5.94, "PBEsol": 6.32, "RPBE": 5.22, "optB86b-vdW": 6.09}, {"member": "HfN (N site)", "r²SCAN": 6.55, "PBEsol": 6.51, "RPBE": 5.62, "optB86b-vdW": 6.45}, {"member": "Ta₅N₆ (N site)", "note": "Its own record lists a doubt.", "r²SCAN": 3.73, "PBEsol": 3.75, "RPBE": 3.2, "optB86b-vdW": 3.72}, {"member": "ordered Ta₄N₃ (N site)", "note": "Its own record lists a doubt.", "r²SCAN": 6.94, "PBEsol": 7.18, "RPBE": 6.1, "optB86b-vdW": 6.94}, {"member": "ordered TiTaN₂ (N site)", "r²SCAN": 6.02, "PBEsol": 6.1, "RPBE": 5.2, "optB86b-vdW": 5.99}, {"member": "ε-TaN (N site)", "note": "Its own record lists a doubt.", "r²SCAN": 8.23, "PBEsol": 7.93, "RPBE": 7.11, "optB86b-vdW": 7.9}, {"member": "θ-TaN (N site)", "r²SCAN": 10.31, "PBEsol": 10.09, "RPBE": 9.14, "optB86b-vdW": 9.97}, {"member": "NbO-type WN (N site)", "r²SCAN": 4.09, "PBEsol": 4.08, "RPBE": 3.55, "optB86b-vdW": 4.1}, {"member": "tetragonal W₂N (N site)", "note": "Its own record lists a doubt.", "r²SCAN": 6.52, "PBEsol": 6.47, "RPBE": 5.47, "optB86b-vdW": 6.35}], "agreement": {"margin": 0.05, "all methods": {"on_each_member's_sign": {"agree": 22, "disagree": 0}, "on_each_pair's_order": {"agree": 217, "disagree": 9, "too_close_to_tell": 5}}, "PBEsol against r²SCAN": {"on_each_member's_sign": {"agree": 22, "disagree": 0}, "on_each_pair's_order": {"agree": 217, "disagree": 9, "too_close_to_tell": 5}, "mean_difference": -0.0241, "mean_absolute_difference_as_percent_of_the_mean_size": 2.3, "mean_absolute_difference_in_changes_between_members_as_percent_of_their_mean_size": 12.8}, "RPBE against r²SCAN": {"on_each_member's_sign": {"agree": 22, "disagree": 0}, "on_each_pair's_order": {"agree": 219, "disagree": 4, "too_close_to_tell": 8}, "mean_difference": -0.896, "mean_absolute_difference_as_percent_of_the_mean_size": 12.9, "mean_absolute_difference_in_changes_between_members_as_percent_of_their_mean_size": 13.6}, "optB86b-vdW against r²SCAN": {"on_each_member's_sign": {"agree": 22, "disagree": 0}, "on_each_pair's_order": {"agree": 217, "disagree": 7, "too_close_to_tell": 7}, "mean_difference": -0.131, "mean_absolute_difference_as_percent_of_the_mean_size": 2.2, "mean_absolute_difference_in_changes_between_members_as_percent_of_their_mean_size": 9.4}}}, {"quantity": "the migration barrier of the guest and a vacancy as a pair, along the easiest direction, in eV", "methods_and_checks": ["Calculated in the DFT code at 0 K, at r²SCAN's structures, which began from a learned potential's search. The other methods are single points. In compounds, activation energies were on average 51% off the measured ones, and 9 of 10 were too high. That misses our mark for the values."], "members": [{"member": "TiN (N site)", "r²SCAN": 3.61, "PBEsol": 3.57, "RPBE": 3.17, "optB86b-vdW": 3.52}, {"member": "ordered TiAlN₂ (N site)", "r²SCAN": 3.81, "PBEsol": 3.52, "RPBE": 3.3, "optB86b-vdW": 3.52}, {"member": "hexagonal VN (N site)", "note": "A host atom's hop limits the path, and atoms can take wrong sites well under its top. Cycles with two host atoms on wrong sites weren't tried, so the barrier is an upper bound. Its own record lists a doubt.", "r²SCAN": 3.57, "PBEsol": 3.28, "RPBE": 3.06, "optB86b-vdW": 3.28}, {"member": "ZrN (N site)", "r²SCAN": 3.38, "PBEsol": 3.41, "RPBE": 3.12, "optB86b-vdW": 3.41}, {"member": "hexagonal NbN (N site)", "note": "A host atom's hop limits the path, and atoms can take wrong sites well under its top. Cycles with two host atoms on wrong sites weren't tried, so the barrier is an upper bound. Its own record lists a doubt.", "r²SCAN": 3.27, "PBEsol": 2.96, "RPBE": 2.91, "optB86b-vdW": 3.02}, {"member": "HfN (N site)", "r²SCAN": 3.31, "PBEsol": 3.4, "RPBE": 3.02, "optB86b-vdW": 3.35}, {"member": "ordered TiTaN₂ (N site)", "r²SCAN": 2.79, "PBEsol": 2.98, "RPBE": 2.59, "optB86b-vdW": 2.93}, {"member": "θ-TaN (N site)", "note": "Its own record lists a doubt.", "r²SCAN": 4.07, "PBEsol": 3.59, "RPBE": 3.59, "optB86b-vdW": 3.68}], "agreement": {"margin": 0.05, "all methods": {"on_each_member's_sign": {"agree": 8, "disagree": 0}, "on_each_pair's_order": {"agree": 19, "disagree": 2, "too_close_to_tell": 7}}, "PBEsol against r²SCAN": {"on_each_member's_sign": {"agree": 8, "disagree": 0}, "on_each_pair's_order": {"agree": 20, "disagree": 2, "too_close_to_tell": 6}, "mean_difference": -0.138, "mean_absolute_difference_as_percent_of_the_mean_size": 6.2, "mean_absolute_difference_in_changes_between_members_as_percent_of_their_mean_size": 62.0}, "RPBE against r²SCAN": {"on_each_member's_sign": {"agree": 8, "disagree": 0}, "on_each_pair's_order": {"agree": 23, "disagree": 1, "too_close_to_tell": 4}, "mean_difference": -0.381, "mean_absolute_difference_as_percent_of_the_mean_size": 11.0, "mean_absolute_difference_in_changes_between_members_as_percent_of_their_mean_size": 31.9}, "optB86b-vdW against r²SCAN": {"on_each_member's_sign": {"agree": 8, "disagree": 0}, "on_each_pair's_order": {"agree": 23, "disagree": 2, "too_close_to_tell": 3}, "mean_difference": -0.137, "mean_absolute_difference_as_percent_of_the_mean_size": 5.5, "mean_absolute_difference_in_changes_between_members_as_percent_of_their_mean_size": 50.8}}}, {"quantity": "the activation energy at a fixed concentration of vacancies, in eV", "methods_and_checks": ["Calculated in the DFT code at 0 K, at r²SCAN's structures, which began from a learned potential's search. The other methods are single points. In compounds, activation energies were on average 51% off the measured ones, and 9 of 10 were too high. That misses our mark for the values."], "members": [{"member": "TiN (N site)", "r²SCAN": 3.56, "PBEsol": 3.52, "RPBE": 3.13, "optB86b-vdW": 3.48}, {"member": "ordered TiAlN₂ (N site)", "r²SCAN": 2.68, "PBEsol": 2.63, "RPBE": 2.36, "optB86b-vdW": 2.57}, {"member": "hexagonal VN (N site)", "note": "A host atom's hop limits the path, and atoms can take wrong sites well under its top. Cycles with two host atoms on wrong sites weren't tried, so the barrier is an upper bound. Its own record lists a doubt.", "r²SCAN": 2.55, "PBEsol": 2.24, "RPBE": 2.12, "optB86b-vdW": 2.25}, {"member": "ZrN (N site)", "r²SCAN": 3.35, "PBEsol": 3.37, "RPBE": 3.09, "optB86b-vdW": 3.38}, {"member": "hexagonal NbN (N site)", "note": "A host atom's hop limits the path, and atoms can take wrong sites well under its top. Cycles with two host atoms on wrong sites weren't tried, so the barrier is an upper bound. Its own record lists a doubt.", "r²SCAN": 2.72, "PBEsol": 2.26, "RPBE": 2.27, "optB86b-vdW": 2.36}, {"member": "HfN (N site)", "r²SCAN": 3.26, "PBEsol": 3.35, "RPBE": 2.99, "optB86b-vdW": 3.31}, {"member": "ordered TiTaN₂ (N site)", "r²SCAN": 2.62, "PBEsol": 2.34, "RPBE": 2.21, "optB86b-vdW": 2.43}, {"member": "θ-TaN (N site)", "note": "Its own record lists a doubt.", "r²SCAN": 3.13, "PBEsol": 2.73, "RPBE": 2.67, "optB86b-vdW": 2.8}], "agreement": {"margin": 0.05, "all methods": {"on_each_member's_sign": {"agree": 8, "disagree": 0}, "on_each_pair's_order": {"agree": 23, "disagree": 1, "too_close_to_tell": 4}}, "PBEsol against r²SCAN": {"on_each_member's_sign": {"agree": 8, "disagree": 0}, "on_each_pair's_order": {"agree": 24, "disagree": 1, "too_close_to_tell": 3}, "mean_difference": -0.179, "mean_absolute_difference_as_percent_of_the_mean_size": 6.9, "mean_absolute_difference_in_changes_between_members_as_percent_of_their_mean_size": 54.3}, "RPBE against r²SCAN": {"on_each_member's_sign": {"agree": 8, "disagree": 0}, "on_each_pair's_order": {"agree": 26, "disagree": 0, "too_close_to_tell": 2}, "mean_difference": -0.379, "mean_absolute_difference_as_percent_of_the_mean_size": 12.7, "mean_absolute_difference_in_changes_between_members_as_percent_of_their_mean_size": 20.6}, "optB86b-vdW against r²SCAN": {"on_each_member's_sign": {"agree": 8, "disagree": 0}, "on_each_pair's_order": {"agree": 26, "disagree": 1, "too_close_to_tell": 1}, "mean_difference": -0.161, "mean_absolute_difference_as_percent_of_the_mean_size": 6.1, "mean_absolute_difference_in_changes_between_members_as_percent_of_their_mean_size": 42.0}}}, {"quantity": "the binding energy of the lowest pair of the guest and a vacancy, positive where they attract, in eV", "methods_and_checks": ["Calculated in the DFT code at 0 K, at r²SCAN's structures, which began from a learned potential's search. The other methods are single points. In compounds, activation energies were on average 51% off the measured ones, and 9 of 10 were too high. That misses our mark for the values."], "members": [{"member": "TiN (N site)", "r²SCAN": 0.05, "PBEsol": 0.05, "RPBE": 0.04, "optB86b-vdW": 0.04}, {"member": "ordered TiAlN₂ (N site)", "r²SCAN": 1.13, "PBEsol": 0.89, "RPBE": 0.95, "optB86b-vdW": 0.95}, {"member": "hexagonal VN (N site)", "note": "A host atom's hop limits the path, and atoms can take wrong sites well under its top. Cycles with two host atoms on wrong sites weren't tried, so the barrier is an upper bound. Its own record lists a doubt.", "r²SCAN": 1.02, "PBEsol": 1.04, "RPBE": 0.94, "optB86b-vdW": 1.03}, {"member": "ZrN (N site)", "r²SCAN": 0.03, "PBEsol": 0.04, "RPBE": 0.02, "optB86b-vdW": 0.03}, {"member": "hexagonal NbN (N site)", "note": "A host atom's hop limits the path, and atoms can take wrong sites well under its top. Cycles with two host atoms on wrong sites weren't tried, so the barrier is an upper bound. Its own record lists a doubt.", "r²SCAN": 0.55, "PBEsol": 0.7, "RPBE": 0.64, "optB86b-vdW": 0.67}, {"member": "HfN (N site)", "r²SCAN": 0.05, "PBEsol": 0.05, "RPBE": 0.03, "optB86b-vdW": 0.04}, {"member": "ordered TiTaN₂ (N site)", "r²SCAN": 0.17, "PBEsol": 0.64, "RPBE": 0.38, "optB86b-vdW": 0.51}, {"member": "θ-TaN (N site)", "note": "Its own record lists a doubt.", "r²SCAN": 0.94, "PBEsol": 0.86, "RPBE": 0.92, "optB86b-vdW": 0.89}], "agreement": {"margin": 0.05, "all methods": {"on_each_member's_sign": {"agree": 5, "disagree": 0, "too_close_to_tell": 3}, "on_each_pair's_order": {"agree": 22, "disagree": 1, "too_close_to_tell": 5}}, "PBEsol against r²SCAN": {"on_each_member's_sign": {"agree": 5, "disagree": 0, "too_close_to_tell": 3}, "on_each_pair's_order": {"agree": 23, "disagree": 1, "too_close_to_tell": 4}, "mean_difference": 0.0413, "mean_absolute_difference_as_percent_of_the_mean_size": 24.6, "mean_absolute_difference_in_changes_between_members_as_percent_of_their_mean_size": 39.7}, "RPBE against r²SCAN": {"on_each_member's_sign": {"agree": 5, "disagree": 0, "too_close_to_tell": 3}, "on_each_pair's_order": {"agree": 22, "disagree": 0, "too_close_to_tell": 6}, "mean_difference": -0.0025, "mean_absolute_difference_as_percent_of_the_mean_size": 15.7, "mean_absolute_difference_in_changes_between_members_as_percent_of_their_mean_size": 23.2}, "optB86b-vdW against r²SCAN": {"on_each_member's_sign": {"agree": 5, "disagree": 0, "too_close_to_tell": 3}, "on_each_pair's_order": {"agree": 24, "disagree": 1, "too_close_to_tell": 3}, "mean_difference": 0.0275, "mean_absolute_difference_as_percent_of_the_mean_size": 18.3, "mean_absolute_difference_in_changes_between_members_as_percent_of_their_mean_size": 29.2}}}]}